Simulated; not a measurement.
{"formula": "BN", "space_group": "P6_3/mmc", "property": "a dopant's or impurity's charge states, levels and formation energy", "of": {"defect": "interstitial O"}, "series": ["Guests between the atoms in BN (P6_3/mmc)", "O between the atoms in different crystals"], "results": {"r²SCAN+rVV10": {"method": {"name": "r²SCAN+rVV10 supercell at one k-point, searched from several starting structures in PBEsol, corrected for its size, and set against HSE06's band edges, with the energies of the states that are stable or nearly so from a larger supercell of 200 atoms", "program": "VASP 6.6.1 for the supercells and the alignment of the band edges, and our DFT code for the host's permittivities, gap in HSE06 and competing phases, with our own scripts for the search, the relaxations and the size correction", "known_error": "As it's run here, against 10 measured levels of interstitials (all in Si or Ge), this method was 0.08 eV off on average, or 7% of the gap (18% at worst), where guessing mid-gap is 27% off. Any that it didn't find in the gap (2) count as at its edge. That passed our mark. The tests of the method as it's run here weren't blind: the calculation, and our rules for which values count, were refined after results on those cases had been seen, though nothing was fitted to them. Formation energies were checked only for 8 interstitial 3d metals in Si, and were 0.43 eV (16%) from measured ones on average, and mostly too low.", "formation_energies": "They are VASP's, all raised by 0.09 eV, which is our DFT code's difference from it on single points at a charge of −1, each with its own elements. That is because VASP's PAW files here are lighter."}, "values": {"host_band_gap_in_HSE06_eV": 5.51, "stable_charges": [0, -1, -2], "further_charges_may_be_stable": true, "transition_levels": [{"charges": "0/-1", "above_valence_band_eV": 2.37, "below_conduction_band_eV": 3.15}, {"charges": "-1/-2", "below_conduction_band_eV": 2.68}], "formation_energy_with_fermi_level_at_valence_band_top_eV": {"0": 4.76, "-1": 7.12, "-2": 9.96}, "formation_energy_with_fermi_level_in_mid_gap_eV": 4.37, "growth_for_these_energies": {"favours_the_defect": "most", "chemical_potentials_from_elements_at_0_K_eV": {"O": -3.11}, "in_equilibrium_with": ["N₂ gas at 1000 K and 1 bar", "solid B₂O₃ from the Materials Project"]}, "unpaired_electrons": {"0": 0, "-1": 1, "-2": 0}}, "bader_charges": {"method": "Bader's partition of r²SCAN+rVV10's density in our DFT code, on VASP's structures and spins, in units of e. They are usually much smaller than formal charges.", "by_the_cell's_charge": {"0": {"guest": -0.86, "nearest_neighbours": [{"element": "B", "count": 1, "mean_charge": 2.34, "in_the_perfect_crystal": 2.31}, {"element": "N", "count": 1, "mean_charge": -1.57, "in_the_perfect_crystal": -2.31}]}, "−1": {"guest": -1.21, "nearest_neighbours": [{"element": "B", "count": 2, "mean_charge": 2.35, "in_the_perfect_crystal": 2.31}]}, "−2": {"guest": -1.56, "nearest_neighbours": [{"element": "B", "count": 3, "mean_charge": 2.32, "in_the_perfect_crystal": 2.31}]}}}, "second_code": {"method": "Our DFT code repeated the stable states in r²SCAN+rVV10 as single points on VASP's structures and spins, with its own PAW files and its own energies of the elements. It then searched each for a lower electronic state, with the spin free and the atoms held. The structures, the band edges, any change in a larger supercell and any hydrogen-like estimate are taken from the first calculation, so those aren't checked.", "levels_above_valence_band": {"(0/−1)": {"VASP_eV": 2.37, "dft_eV": 2.4, "difference_as_percent_of_the_gap": 0.6}, "(−1/−2)": {"dft_eV": 2.85, "difference_as_percent_of_the_gap": 0.2}}, "formation_energy_from_the_elements_in_mid_gap": {"VASP_eV": 1.16, "dft_eV": 1.25, "difference_as_percent": 8.1}, "search_by_charge": {"0": "It found no state more than 0.05 eV lower.", "−1": "It found no state more than 0.05 eV lower.", "−2": "It found no state more than 0.05 eV lower."}}, "g0w0": {"method": "Our DFT code ran G₀W₀ from r²SCAN, without spin–orbit coupling, on the host's own cell, with a k-mesh of 6×6×2, and on the defect's closed shells, with the supercell's 96 sites and one k-point. A closed shell's quasiparticle gives the level with the atoms held, and our own code corrects that for the cell's size, taking its charge as a point. VASP's energy of the relaxation that follows is added where an electron leaves, and subtracted where one arrives. A level that takes several electrons at once is the mean of its steps. These levels weren't converged in the cell's size or checked against measurements, and a d or f level can depend strongly on the functional from which G₀W₀ starts.", "host's_gap_eV": 6.34, "levels": {"(0/−1)": {"r²SCAN+rVV10's_level_as_percent_of_HSE06's_gap": 43, "G₀W₀'s_level_above_its_valence_band_eV": 2.92, "as_percent_of_its_gap": 46, "steps": [{"from_charge": 0, "to_charge": -1, "G₀W₀'s_level_with_the_atoms_held_eV": 5.78, "r²SCAN+rVV10's_relaxation_energy_eV": 2.84, "change_in_a_larger_supercell_eV": -0.02}]}, "(−1/−2)": {"r²SCAN+rVV10's_level_as_percent_of_HSE06's_gap": 51, "G₀W₀'s_level_above_its_valence_band_eV": 2.93, "as_percent_of_its_gap": 46, "steps": [{"from_charge": -2, "to_charge": -1, "G₀W₀'s_level_with_the_atoms_held_eV": 1.79, "r²SCAN+rVV10's_relaxation_energy_eV": 1.26, "change_in_a_larger_supercell_eV": -0.12}]}}}}, "HSE06": {"method": {"name": "HSE06 supercell at one k-point, with the atoms relaxed from where r²SCAN+rVV10 left them after a search in PBEsol, and corrected for its size, with r²SCAN+rVV10's changes of energy in a larger supercell of 200 atoms", "program": "Our DFT code, after the semilocal runs in VASP 6.6.1, with our own scripts for the search, the relaxations and the size correction", "known_error": "As it's run here, against 9 measured levels of interstitials (all in Si or Ge), this method was 0.13 eV off on average, or 12% of the gap (28% at worst), where guessing mid-gap is 26% off. Any that it didn't find in the gap (2) count as at its edge. That missed our pass mark, since it lacked over a fifth of the levels. It gave no value for 1 more. The tests of the method as it's run here weren't blind: the calculation, and our rules for which values count, were refined after results on those cases had been seen, though nothing was fitted to them."}, "values": {"host_band_gap_eV": 5.51, "stable_charges": [0, -1, -2], "further_charges_may_be_stable": true, "transition_levels": [{"charges": "0/-1", "above_valence_band_eV": 2.59, "below_conduction_band_eV": 2.92}, {"charges": "-1/-2", "above_valence_band_eV": 2.68}]}}, "DD-RSH-CAM": {"method": {"name": "DD-RSH-CAM supercell at one k-point, with the atoms relaxed from where r²SCAN+rVV10 left them after a search in PBEsol, and corrected for its size, with r²SCAN+rVV10's changes of energy in a larger supercell of 200 atoms", "program": "Our DFT code, after the semilocal runs in VASP 6.6.1, with our own scripts for the search, the relaxations and the size correction", "known_error": "As it's run here, against 9 measured levels of interstitials (all in Si or Ge), this method was 0.23 eV off on average, or 20% of the gap (54% at worst), and mostly too high, where guessing mid-gap is 26% off. Any that it didn't find in the gap (2) count as at its edge. That missed our pass mark, since it lacked over a fifth of the levels. It gave no value for 1 more. The tests of the method as it's run here weren't blind: the calculation, and our rules for which values count, were refined after results on those cases had been seen, though nothing was fitted to them."}, "values": {"host_band_gap_eV": 6.73, "stable_charges": [0, -1, -2], "further_charges_may_be_stable": true, "transition_levels": [{"charges": "0/-1", "above_valence_band_eV": 3.32, "below_conduction_band_eV": 3.41}, {"charges": "-1/-2", "above_valence_band_eV": 3.68, "below_conduction_band_eV": 3.05}], "capture_of_a_carrier": {"charge_before": 0, "captures": "electron", "zero_phonon_line_eV": 3.41, "relaxation_energy_eV": 3.22, "mean_phonon_energy_meV": 55, "huang_rhys_factor": 58.7, "classical_barrier_to_nonradiative_capture_eV": 0.0, "emission_peak_if_radiative_eV": null, "emission_width_at_300_K_eV": null}}}}, "formation_energy_from_the_elements_in_mid_gap": {"about": "The guest comes from its element at 0 K, and any atom that it replaces returns to its own, so no compound limits their chemical potentials. The Fermi level is in the middle of HSE06's gap, and each method has its own lowest charge there. The elements have r²SCAN's structures and magnetic orders in each method, but for weak moments and moves worth under 0.05 eV, and any change that r²SCAN found in a larger supercell is added in each. Unless it's noted otherwise, the r²SCAN and rev-vdW-DF2 values are VASP's, shifted by our DFT code's difference from it on single points in r²SCAN. The HSE06 value comes from the same code and supercells as its levels, with no dispersion forces. The rev-vdW-DF2 value comes from single points in VASP on r²SCAN's structures and spins, at each charge within 0.5 eV of the lowest in r²SCAN. HSE06's and rev-vdW-DF2's formation energies haven't been checked against measurements. The charge in mid-gap is −1 in r²SCAN+rVV10, −2 in HSE06, −2 in rev-vdW-DF2.", "r²SCAN+rVV10": {"program": "VASP, shifted towards our DFT code", "charge": -1, "energy_eV": 1.25}, "HSE06": {"program": "our DFT code", "charge": -2, "energy_eV": 1.63, "by_charge_with_fermi_level_at_valence_band_top_eV": {"0": 1.87, "−1": 4.46, "−2": 7.14}}, "rev-vdW-DF2": {"program": "VASP, shifted towards our DFT code", "charge": -2, "energy_eV": 0.9}, "agreement": {"on_the_sign": "they agree", "spread_eV": 0.73, "spread_as_percent_of_the_mean_size": 58}}, "explaining_quantities": {"about": "These are for the first supercell, and the charges that came out stable, except those whose energy is only an estimate. Each functional relaxes from the last one's structure, and stops once it's predicted to gain under 8 meV more (16 in r²SCAN, after its first step), so distances may be a few hundredths of an Å off its own minimum, or still the last one's. One k-point can split bonds that should be equal, by as much as 6% for a soft centre in a narrow gap, and so a splitting of that size doesn't show a real distortion. A guest's move off its site may be false too. Orbitals are Kohn–Sham ones at the supercell's one k-point, which misses the band edges, and count from that functional's own valence-band top with no correction for the cell's charge, so they aren't transition levels. The nearest atoms needn't all be bonded.", "host_band_edges_on_r²SCAN+rVV10's_structure_with_the_mean_potentials_aligned": {"r²SCAN+rVV10": {"valence_band_top_eV": 0.0, "conduction_band_bottom_eV": 4.76}, "HSE06": {"valence_band_top_eV": -0.55, "conduction_band_bottom_eV": 4.96}}, "host_static_permittivity_in_r²SCAN_principal_values": [3.2, 6.3, 6.3], "r²SCAN+rVV10": {"moments_and_shares": "within VASP's atomic spheres", "by_charge": {"0": {"no_atom_moved_in_this_functional": true, "nearest_atoms_Å": {"B": [1.48, 2.25, 2.31], "N": [1.53]}, "largest_move_of_a_host_atom_Å": 0.24, "the_cell's_moment_μB": 0, "highest_filled_orbital": {"eV": -0.01, "percent_on_the_guest": 3}, "lowest_empty_orbital": {"eV": 3.91, "percent_on_the_guest": 43}}, "-1": {"no_atom_moved_in_this_functional": true, "nearest_atoms_Å": {"B": [1.51, 1.51], "N": [2.14, 2.15]}, "largest_move_of_a_host_atom_Å": 0.39, "the_cell's_moment_μB": 1, "moment_on_the_guest_μB": 0.48, "highest_filled_orbital": {"eV": 0.55, "percent_on_the_guest": 31}, "lowest_empty_orbital": {"eV": 2.17, "percent_on_the_guest": 55}}, "-2": {"nearest_atoms_Å": {"B": [1.57, 1.61, 1.62], "N": [2.12]}, "largest_move_of_a_host_atom_Å": 0.94, "the_cell's_moment_μB": 0, "highest_filled_orbital": {"eV": 0.44, "percent_on_the_guest": 16}, "lowest_empty_orbital": {"eV": 5.21, "percent_on_the_guest": 0}}}}, "HSE06": {"moments_and_shares": "Hirshfeld's and Voronoi's, in our DFT code", "by_charge": {"0": {"nearest_atoms_Å": {"B": [1.45, 2.28, 2.28], "N": [1.48]}, "largest_move_of_a_host_atom_Å": 0.24, "the_cell's_moment_μB": 0, "highest_filled_orbital": {"eV": -0.03, "percent_on_the_guest": 2}, "lowest_empty_orbital": {"eV": 5.23, "percent_on_the_guest": 20}}, "-1": {"nearest_atoms_Å": {"B": [1.51, 1.52], "N": [2.11, 2.12]}, "largest_move_of_a_host_atom_Å": 0.35, "the_cell's_moment_μB": 1, "moment_on_the_guest_μB": 0.54, "highest_filled_orbital": {"eV": 0.49, "percent_on_the_guest": 19}, "lowest_empty_orbital": {"eV": 3.32, "percent_on_the_guest": 50}}, "-2": {"nearest_atoms_Å": {"B": [1.56, 1.6, 1.61], "N": [2.11]}, "largest_move_of_a_host_atom_Å": 0.94, "the_cell's_moment_μB": 0, "highest_filled_orbital": {"eV": 0.39, "percent_on_the_guest": 9}, "lowest_empty_orbital": {"eV": 5.96, "percent_on_the_guest": 1}}}}, "DD-RSH-CAM": {"moments_and_shares": "Hirshfeld's and Voronoi's, in our DFT code", "by_charge": {"0": {"nearest_atoms_Å": {"B": [1.43, 2.28, 2.28], "N": [1.46]}, "largest_move_of_a_host_atom_Å": 0.22, "the_cell's_moment_μB": 0, "highest_filled_orbital": {"eV": -0.04, "percent_on_the_guest": 1}, "lowest_empty_orbital": {"eV": 6.67, "percent_on_the_guest": 15}}, "-1": {"nearest_atoms_Å": {"B": [1.52, 1.53], "N": [2.1, 2.11]}, "largest_move_of_a_host_atom_Å": 0.34, "the_cell's_moment_μB": 1, "moment_on_the_guest_μB": 0.63, "highest_filled_orbital": {"eV": 0.3, "percent_on_the_guest": 12}, "lowest_empty_orbital": {"eV": 5.19, "percent_on_the_guest": 54}}, "-2": {"nearest_atoms_Å": {"B": [1.55, 1.59, 1.6], "N": [2.1]}, "largest_move_of_a_host_atom_Å": 0.93, "the_cell's_moment_μB": 0, "highest_filled_orbital": {"eV": 0.37, "percent_on_the_guest": 7}, "lowest_empty_orbital": {"eV": 7.21, "percent_on_the_guest": 0}}}}}, "structure": {"host": {"relaxed_in": "r²SCAN+rVV10", "relaxed_by": "our DFT code", "cell": {"a": 2.501, "c": 6.529}, "sites": [["B", "2c", "1/3", "2/3", 0.25], ["N", "2d", "1/3", "2/3", 0.75]], "starting_structure": "a measured one from the Crystallography Open Database"}, "defect_in_r²SCAN+rVV10": {"supercell_vectors_Å": [[3.751, -6.497, 6.529], [-7.502, 0.0, 6.529], [-5.001, -8.662, 0.0]], "the_16_nearest_atoms_from_the_guest_by_charge_Å": {"0": [["B", 0.82, -0.48, -1.13], ["N", -0.51, 0.29, -1.41], ["B", -0.47, 0.26, 2.18], ["B", -0.48, 1.77, -1.4], ["B", -1.78, -0.49, -1.4], ["N", 0.79, -0.47, 2.26], ["N", 2.06, 0.26, -1.35], ["N", 0.79, -1.94, -1.34], ["N", -0.47, 1.71, 2.19], ["N", -1.73, -0.47, 2.18], ["N", 0.78, 2.43, -1.35], ["N", -1.72, -1.91, -1.35], ["B", 2.04, 1.69, -1.33], ["B", 2.03, 0.26, 2.16], ["B", 0.78, -1.91, 2.15], ["B", -0.45, -2.64, -1.34]], "-1": [["B", 0.54, -0.38, -1.35], ["B", -0.57, 0.26, 1.37], ["N", -0.67, 0.31, -2.01], ["N", 0.63, -0.44, 2.0], ["N", 1.87, 0.3, -1.61], ["N", -0.64, 1.75, 1.64], ["N", -1.89, -0.43, 1.59], ["N", 0.61, -1.87, -1.56], ["B", -0.65, 1.74, -1.85], ["B", 1.87, 0.3, 1.86], ["B", -1.9, -0.42, -1.85], ["B", 0.62, -1.87, 1.84], ["B", 1.87, 1.73, -1.68], ["B", 0.59, 2.46, 1.7], ["N", 0.61, 2.46, -1.74], ["N", 1.86, 1.74, 1.76]], "-2": [["B", 0.0, 0.22, 1.56], ["B", -1.09, -0.37, -1.13], ["B", 1.1, -0.38, -1.13], ["N", 0.01, 0.31, -2.1], ["B", 0.01, 1.73, -1.57], ["N", -1.27, -0.46, 2.03], ["N", 1.27, -0.46, 2.03], ["N", 0.0, 1.72, 1.85], ["N", -1.22, -1.88, -1.19], ["N", 1.24, -1.89, -1.19], ["N", -2.45, 0.3, -1.1], ["N", 2.46, 0.29, -1.1], ["B", 0.01, -2.62, -1.19], ["N", -1.24, 2.45, -1.35], ["N", 1.25, 2.45, -1.35], ["B", 1.26, -1.88, 2.07]]}}}, "notes": {"on all the methods": ["Charges from 0 to −2 were calculated, in a supercell of 96 atoms whose images lie 9.9 Å apart. There, at one mean-value k-point, away from Γ, VASP relaxed 41 defect structures with PBEsol, and then, with r²SCAN+rVV10, the best at each charge that the defect held. A relaxation stops, often at its first step in the second functional, once it is predicted to gain under 4 meV more in the first or 8 meV in the second (16 after its first step), and that gain is counted. One that runs out of steps may have up to 50 meV left. The size correction (after Kumagai and Oba) uses a static permittivity of 3.2 to 6.3 by axis. Of the structures in PBEsol, 28 began from random places, at charges of 0, −1 and −2. Where PBEsol left other forms near the best there, the lowest few were relaxed in r²SCAN+rVV10 too. Last, four in PBEsol began from the best structure of a nearby charge. That stage, with its finds carried to nearby charges, lowered the first supercell's own state by 0.38 eV at −2.", "Each layer's mean position in its plane was held, since in a supercell one defect can make whole layers slide, as it couldn't in a large crystal. No run was made at a positive charge, since the search stops where PBEsol shows no level of the defect's own for more holes, so such a state isn't ruled out.", "Only its likeliest places and some random ones were calculated, so a lower one may have been missed.", "A guest that takes a host atom's site, and leaves that atom between the others, can count as this defect too, but the search often misses such forms. The values aren't compared with those of the two as separate defects, which may cost less.", "Only the nearest neighbours are listed, so longer bonds may be left out.", "Every value leaves out spin–orbit coupling, which in r²SCAN+rVV10 hardly changes the host's gap.", "The host was relaxed with its symmetry kept. On a coarser k-mesh that both codes took, VASP's gap with the supercell's PAW files differs from our DFT code's in HSE06 by −0.008 eV (−0.1%), and in DD-RSH-CAM by −0.008 eV (−0.1%).", "DD-RSH-CAM's share of exact exchange comes from the electronic permittivity in r²SCAN, and wasn't made self-consistent. Fitted to the screening in the random-phase approximation on r²SCAN's bands, its inverse range is 1.42 Å⁻¹.", "The search can still miss a lower structure. In 91 settled defects of a random sample, twelve further random starting structures at each charge that they held lowered the least energy at some Fermi level by over 0.1 eV in 11, in r²SCAN's first supercell. The median of those falls was 0.4 eV (17% of the gap), and the largest 1.9 eV. Counting unstable charges too, 27 of 424 states fell by over 0.1 eV. This record's values include no such further random structures.", "At a charge of −2, the stage with random starts replaced the search's earlier state, for a gain of under 0.5 eV. That earlier state didn't go on to any larger supercell or hybrid, where it could be the lower. ", "To scale any error here, 0.1 eV is 1.8% of this crystal's gap in HSE06. The tests and other runs of ours that the methods' notes cite mostly used earlier builds of the programs."], "on r²SCAN+rVV10": ["Aligned by the mean electrostatic potential, HSE06's valence-band top lies 0.55 eV below r²SCAN+rVV10's, and its conduction-band bottom 0.21 eV above r²SCAN+rVV10's, whose gap is 4.76 eV with the supercell's settings. Unless it is said below, a deep level stays put while those edges move, so its depth changes by that edge's shift.", "With r²SCAN+rVV10, VASP also relaxed the states that are stable or nearly so in a larger supercell, of 200 atoms whose images lie 12.5 Å apart, and corrected them likewise. That changed their energies by −0.03 eV at 0, −0.05 eV at −1 and −0.17 eV at −2. The results include those changes, while the structures and the relaxation that follows a capture are the first cell's. Any other charge takes the change of the nearest one that was repeated. Counting from the valence-band top, the first cell alone gave (0/−1) at 2.38 eV; (−1/−2) at 2.95 eV. A still larger cell might move (−1/−2) by up to as much again, either way.", "At a charge of −2, it has 3 B at 1.57 to 1.62 Å, and one N atom has moved 0.9 Å away from it. At a charge of −1, with one unpaired electron and 55% of the atoms' spin on one O, it has 2 B at 1.51 Å. At a charge of 0, it has 1 B at 1.48 Å and 1 N at 1.53 Å.", "From its element at 0 K, whatever else that would form, it costs 3.11 eV less.", "Its luminescence isn't settled, since in one parabola the forces would account for under half of the relaxation within the cell (as where a bond forms or breaks, or more rarely where one k-point sets the two states' unlike orientations apart in energy). The atoms then move, by 5.8 amu^½ Å in mass-weighted distance. Any error in HSE06's gap passes into these energies.", "N₂ and O₂ are taken as no richer than at 1000 K and 1 bar, and all else is at 0 K. With the Fermi level less than 0.54 eV below the conduction-band bottom its energy is below zero, so it would form until it had pushed the Fermi level back.", "HSE06 often makes so wide a gap too narrow, by a few tenths of an eV or, in the widest, by over 2 eV, so levels may lie further from one edge or both than is given, and one just inside the true gap may be missed. The edges' error also passes into the formation energies of charged states, and of those with a shallow or localised carrier.", "The chemical potentials rest on energies at 0 K in r²SCAN+rVV10, by our DFT code, of the elements, the host and any competing phases, each relaxed within its symmetry and searched for lower magnetic states in small cells. Those phases were picked from lists of known and predicted crystals by earlier calculations and learned potentials' estimates, so one may have been missed. Unmeasured cells that seem to be only the host with a little of the guest weren't counted."], "on HSE06": ["Our DFT code then relaxed the perfect cell and three of the defect's structures in HSE06, on the same lattice but without dispersion forces. The perfect cell's atoms hardly moved. The valence-band top is the perfect cell's highest level, moved by HSE06's step from its k-point to the true top, and the gap of 5.5 eV is HSE06's by our DFT code.", "At each structure's end our DFT code searched for a lower electronic state, with the net spin free. The atoms were held in that search, so it can miss a state that is lower only once they have moved. For the states that count it found none more than 0.03 eV lower.", "With r²SCAN+rVV10, VASP also relaxed the states that are stable or nearly so in a larger supercell, of 200 atoms whose images lie 12.5 Å apart, and corrected them likewise. That changed their energies by −0.03 eV at 0, −0.05 eV at −1 and −0.17 eV at −2. HSE06 wasn't run in that cell, and its energies at those charges are given the same changes. A still larger cell might move a level by up to as much again, either way. Any other charge takes the change of the nearest one that was repeated.", "No positive state was found to be stable in the gap.", "At a charge of −2, it has 3 B at 1.56 to 1.61 Å, and one N atom has moved 0.9 Å away from it. At a charge of −1, with one unpaired electron and 54% of the atoms' spin on one O, it has 2 B at 1.52 Å. At a charge of 0, it has 1 B at 1.45 Å and 1 N at 1.48 Å.", "The defect's own relaxation in HSE06 gained 0.03 eV at 0, 0.02 eV at −1 and 0.01 eV at −2.", "Its luminescence isn't settled, since in one parabola the forces would account for under half of the relaxation within the cell (as where a bond forms or breaks, or more rarely where one k-point sets the two states' unlike orientations apart in energy). The atoms then move, by 5.8 amu^½ Å in mass-weighted distance. Any error in HSE06's gap passes into these energies.", "The charge −1 is stable by only 0.05 eV, which is within this method's error, so it may not be stable at all. HSE06 often makes so wide a gap too narrow, by a few tenths of an eV or, in the widest, by over 2 eV, so levels may lie further from one edge or both than is given, and one just inside the true gap may be missed."], "on DD-RSH-CAM": ["Our DFT code then relaxed the perfect cell and three of the defect's structures in DD-RSH-CAM, on the same lattice but without dispersion forces. The perfect cell's atoms hardly moved. The valence-band top is the perfect cell's highest level, moved by DD-RSH-CAM's step from its k-point to the true top, and the gap of 6.7 eV is DD-RSH-CAM's by our DFT code. DD-RSH-CAM's share of exact exchange falls from 100% at short range to 26% at long range, which is the inverse of the crystal's electronic permittivity, and is half way between at 0.3 Å.", "At each structure's end our DFT code searched for a lower electronic state, with the net spin free. The atoms were held in that search, so it can miss a state that is lower only once they have moved. For the states that count it found none more than 0.03 eV lower.", "With r²SCAN+rVV10, VASP also relaxed the states that are stable or nearly so in a larger supercell, of 200 atoms whose images lie 12.5 Å apart, and corrected them likewise. That changed their energies by −0.03 eV at 0, −0.05 eV at −1 and −0.17 eV at −2. DD-RSH-CAM wasn't run in that cell, and its energies at those charges are given the same changes. A still larger cell might move a level by up to as much again, either way. Any other charge takes the change of the nearest one that was repeated.", "As the Fermi level rises through the gap, the defect's charge goes from 0 to −1, then −2. (0/−1) lies 3.32 eV above the valence-band top and 3.41 eV below the conduction-band bottom. (−1/−2) lies 3.68 eV above the valence-band top and 3.05 eV below the conduction-band bottom. No positive state was found to be stable in the gap.", "That puts (0/−1) 3.15 eV and (−1/−2) 2.68 eV below HSE06's conduction-band bottom.", "At a charge of −2, it has 3 B at 1.55 to 1.60 Å, and one N atom has moved 0.9 Å away from it. At a charge of −1, with one unpaired electron and 62% of the atoms' spin on one O, it has 2 B at 1.52 Å. At a charge of 0, it has 1 B at 1.43 Å and 1 N at 1.46 Å.", "The defect's own relaxation in DD-RSH-CAM gained 0.08 eV at 0, 0.05 eV at −1 and 0.03 eV at −2.", "At a charge of 0 the defect can capture an electron from the conduction-band bottom, which frees 3.41 eV. The atoms then move, by 3.0 amu^½ Å in mass-weighted distance, and give 3.22 eV to phonons, so the emission peaks at 0.19 eV. Of that relaxation, 0.12 eV is the correction for the cell's size, mostly for the ions' polarisation beyond it. The motion and its forces are only those within the cell. By the forces that set off that motion, the phonons' mean energy is 55 meV, and so the Huang–Rhys factor is 59. That makes the band 0.99 eV wide at half its height in the cold, and 1.12 eV at 300 K. The two states' parabolas cross 0.00 eV up, which is the classical barrier to capture without light. Any error in DD-RSH-CAM's gap passes into these energies. Stiff modes rule the phonons' mean energy, so the Huang–Rhys factor is a lower bound. By these energies so much of what the capture frees goes to phonons that it would hardly give light, so its peak and width are only for information. This hybrid's light, as it's calculated here, wasn't checked against measurement."]}, "run_times": ["HSE06 single point, with a search for lower states, in our DFT code, 2 runs (96 to 97 atoms): 8 to 15 s each on one H200.", "HSE06 relaxation, with a search for lower states, in our DFT code (96 atoms): 10 s on one H100.", "HSE06 band edges of the host in our DFT code (4 atoms): 8 s on 16 vCPUs (AMD EPYC).", "HSE06 relaxation, with a search for lower states, in our DFT code, 3 runs (97 atoms): 13 to 20 s each on one H200.", "DD-RSH-CAM single point, with a search for lower states, in our DFT code (96 atoms): 19 s on one H100.", "DD-RSH-CAM relaxation, with a search for lower states, in our DFT code (96 atoms): 15 s on one H100.", "DD-RSH-CAM band edges of the host in our DFT code (4 atoms): 11 s on 16 vCPUs (AMD EPYC).", "DD-RSH-CAM relaxation, with a search for lower states, in our DFT code, 3 runs (97 atoms): 18 to 23 s each on one H200.", "HSE06 relaxation, with a search for lower states, in our DFT code (97 atoms): 331 s on 8 vCPUs (AMD EPYC).", "DD-RSH-CAM single point, with a search for lower states, in our DFT code (97 atoms): 24 s on one H200.", "DD-RSH-CAM relaxation, with a search for lower states, in our DFT code (97 atoms): 1,832 s on 8 vCPUs (Intel Xeon).", "HSE06 single point of a reference in our DFT code (2 atoms): 10 s on 8 vCPUs (AMD EPYC).", "r²SCAN+rVV10 single point, with a search for lower states, in our DFT code, 4 runs (96 to 97 atoms): 39 to 60 s each on 8 vCPUs (AMD EPYC).", "r²SCAN+rVV10 single point of a reference in our DFT code (2 atoms): 19 s on 8 vCPUs (AMD EPYC).", "G₀W₀ of the host in our DFT code (4 atoms): 9 s on 16 vCPUs (AMD EPYC).", "G₀W₀ of a doped supercell in our DFT code, 2 runs (97 atoms): 55 to 56 s each on 16 vCPUs (AMD EPYC)."]}